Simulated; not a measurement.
{"formula": "MnSb2N4H8S4", "space_group": "C2/c", "property": "Mössbauer parameters", "of": {"nucleus": "121Sb"}, "method": {"name": "r²SCAN+rVV10", "program": "dft", "known_error": "In our tests its isomer shifts missed 16 measured ones by 0.5 mm/s on average, and its quadrupole couplings missed 83 measured ones of various elements, three of them Sb's, by 10% in the median."}, "notes": ["The parameters are for atoms at rest. Velocities are for the γ ray of 37.13 keV. The coupling is eQVzz, for the ground level's tabulated quadrupole moment Q of −543 mb (Stone, IAEA, INDC(NDS)-0833, 2021).", "The hyperfine field rests on the calculated magnetic order, leaves out its orbital and dipolar parts, and isn't given as a value. At Sb in Pd₂MnSb it was 15% too large (Phys. Rev. C 13, OSTI 7362589).", "The isomer shift is against InSb, from the density at the nucleus by a straight line that is fitted to the measured shifts of 16 sites. In our tests that line put InSb itself at +0.47 mm/s, and not at zero. How well it ranks similar crystals hasn't been tested.", "Spin–orbit coupling is left out, which can move the gradients at and beside Sb. In our tests it moved some heavy elements' by next to nothing, and Bi's in Bi₂Se₃ by over half.", "The gradients are those of the magnetic state, whose order, uneven filling of the orbitals or slight distortion can give a site a gradient or an asymmetry that the structure's symmetry forbids.", "The remaining notes are on the crystal's structure and ground state.", "Without a U, the gap in r²SCAN+rVV10 of a compound with moments on an open d shell can be several times too narrow.", "r²SCAN+rVV10 can choose the wrong magnetic order, or give one to a crystal that really has none."], "structure": {"cell": {"a": 19.521, "b": 4.354, "c": 11.715, "beta": 92.6}, "sites": [["Mn", "4a", 0, 0, 0], ["Sb", "8f", 0.1973, 0.1344, 0.1397], ["N", "8f", 0.0352, 0.3629, 0.3789], ["N", "8f", 0.0682, 0.3669, 0.9269], ["H", "8f", -0.009, 0.4367, 0.3377], ["H", "8f", 0.0658, 0.2674, 0.3195], ["H", "8f", 0.0975, 0.2732, 0.8653], ["H", "8f", 0.1008, 0.4482, 0.9906], ["S", "8f", 0.0947, 0.1707, 0.6538], ["S", "8f", 0.2055, 0.2512, 0.3458]], "relaxed_in": "r²SCAN+rVV10", "starting_structure": "a measured one from the Crystallography Open Database"}, "values": {"sites": {"Sb": {"isomer_shift_mm_per_s": -4.11, "quadrupole_coupling_mm_per_s": 11.33, "Vzz_1e21_V_per_m2": -25.8, "asymmetry": 0.47, "Vzz_axis": "at 52° to its shortest bond (to S)", "contact_hyperfine_field_T": null}}}, "ground_state": {"method": "r²SCAN+rVV10", "program": "dft", "energy_above_hull_meV_per_atom": 109, "magnetic_order": "antiferromagnetic"}, "notes_on_the_results": {"notes": ["At Sb the calculation gives a contact hyperfine field of size 3.3 T.", "By Löwdin's projections, Sb's valence shell holds 1.80 s and 2.47 p electrons, of which the p orbital along the axis of Vzz holds 1.00 electrons, and the two across it 0.74 each on average. These counts move charge from anions to cations, so they compare only between sites with like neighbours, and to about 0.03 electron. In our tests such counts followed large changes of a gradient, but not always those of about 10%. In a few test crystals an s electron was worth about −19 mm/s of shift, and a p electron +1."]}, "run_times": {"this_property": ["r²SCAN+rVV10 single point with electric field gradients (38 atoms, 80 k-points, spin-polarised): 57 s on 16 vCPUs (AMD EPYC).", "r²SCAN+rVV10 single point (38 atoms, 80 k-points, spin-polarised): 98 s on 16 vCPUs (AMD EPYC).", "Together these used 41 vCPU-minutes."]}}